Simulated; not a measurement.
{"formula": "In3GaAs4", "space_group": "P-43m", "property": "thermal expansion", "method": {"name": "the quasi-harmonic approximation to first order (Grüneisen's relation), by finite displacements in r²SCAN+rVV10", "program": "The DFT code for the forces and stresses, with our own scripts for the phonons and their sums", "known_error": "In our test of r²SCAN on 31 insulators without moments, mostly simple and all bonded in three dimensions, the mean coefficient near 300 K was typically 9% from the measured one, and nine in ten were within 20%."}, "notes": ["The phonons are frozen waves at 5 special wavevectors, in supercells of up to 32 atoms, with the crystal pulled and pushed by up to 0.8%.", "The modes and the stiffness are kept as at 0 K, so above 300 K a real crystal's coefficient usually rises further than these do.", "The full quasi-harmonic approximation, which lets the crystal soften as it swells and here, as a simplification, takes each frequency as a straight line in the strain, is no surer than the first order.", "The listed modes are at the volume of 0 K, and their Grüneisen parameters are for pressure from all sides. A single mode's is less sure than a group's, above all at a low frequency.", "Left out are defects, melting and other changes of phase, and any anharmonicity beyond the modes' shift with strain.", "A mean coefficient is over the directions, and at one temperature unless a range is named. The bulk moduli are Reuss's bound. Those at 0 and 300 K are the static lattice's at those temperatures' volumes, so they have only the softening that comes from swelling. The modes are grouped by frequency, and their Grüneisen parameters are weighted by heat capacity. Those, the thermal pressures and any compliances are at the volume of 0 K with zero-point motion, and the mean coefficient is the thermal pressure over three times the modulus there.", "Wavevectors q are in the reciprocal axes of the conventional cell."], "caution": "The crystal's structure or ground state is in some doubt; see the notes after the results.", "structure": {"cell": {"a": 5.973}, "sites": [["In", "3c", 0, 0.5, 0.5], ["Ga", "1a", 0, 0, 0], ["As", "4e", 0.2395, 0.2395, 0.2395]], "relaxed_in": "r²SCAN+rVV10", "starting_structure": "an ordered model of a disordered alloy, made by putting other elements into a structure from the Materials Project or the Crystallography Open Database and relaxing it with the learned potential PET-OMat"}, "values": {"mean_linear_expansion_at_300_K_1e-6_per_K": 5.6, "mean_linear_expansion_by_temperature_1e-6_per_K": {"100 K": 2.6, "200 K": 5.0, "300 K": 5.6, "400 K": 5.9, "500 K": 6.0, "700 K": 6.1, "1000 K": 6.2, "1300 K": 6.2}, "mean_linear_expansion_from_300_to_1000_K_1e-6_per_K": 6.0, "fully_quasi_harmonic_expansion_at_300_K_1e-6_per_K": 5.8, "mean_gruneisen_parameter_at_300_K": 0.71, "mean_frequency_by_third_of_the_modes_cm-1": {"lowest": 61, "middle": 173, "highest": 229}, "gruneisen_parameter_by_third_of_the_modes": {"lowest": -0.5, "middle": 1.2, "highest": 1.5}, "part_of_mean_expansion_by_third_of_the_modes_1e-6_per_K": {"lowest": -1.3, "middle": 3.1, "highest": 3.7}, "thermal_pressure_at_300_K_MPa_per_K": 1.0, "zero_point_swelling_percent_of_volume": 0.32, "volume_at_300_K_Å3_per_atom": 26.8, "density_at_300_K_g_per_cm3": 5.53, "static_bulk_modulus_GPa": 63, "bulk_modulus_at_0_K_GPa": 62, "bulk_modulus_at_300_K_GPa": 61, "heat_capacity_at_constant_pressure_at_300_K_J_per_K_mol_atoms": 23.7, "specific_heat_at_300_K_J_per_g_K": 0.266, "calculated_wavevectors": [{"at": "q = (1/4, 0, 0)", "percent_of_zone": 12.5, "modes_as_cm-1_and_gruneisen_parameter": [[34, 0.0], [34, 0.0], [55, 1.3], [56, -1.4], [56, -1.4], [61, -1.0], [70, -0.7], [73, -0.7], [73, -0.7], [156, 1.2], [174, 1.13], [174, 1.13], [192, 1.44], [194, 1.28], [215, 1.42], [215, 1.42], [220, 1.18], [222, 1.53], [222, 1.53], [227, 1.49], [230, 1.7], [230, 1.7], [230, 1.45], [250, 1.39]]}, {"at": "q = (1/4, 1/4, 0)", "percent_of_zone": 25.0, "modes_as_cm-1_and_gruneisen_parameter": [[35, -0.4], [48, 0.1], [57, -1.3], [63, -0.8], [64, -0.6], [68, -0.6], [74, -0.4], [77, 0.6], [86, 0.3], [148, 1.2], [153, 1.2], [167, 1.1], [192, 1.39], [205, 1.37], [208, 1.32], [215, 1.41], [216, 1.43], [221, 1.51], [227, 1.55], [228, 1.4], [231, 1.66], [231, 1.55], [232, 1.45], [247, 1.44]]}, {"at": "q = (1/2, 1/4, 0)", "percent_of_zone": 25.0, "modes_as_cm-1_and_gruneisen_parameter": [[53, -0.4], [54, -0.5], [61, -0.3], [63, -0.4], [65, -0.2], [70, -0.3], [83, -0.1], [85, -0.1], [110, 1.1], [121, 1.1], [151, 1.1], [154, 1.1], [194, 1.34], [196, 1.45], [213, 1.41], [215, 1.44], [216, 1.38], [220, 1.47], [226, 1.56], [228, 1.72], [232, 1.41], [232, 1.43], [235, 1.41], [246, 1.49]]}, {"at": "q = (1/2, 1/4, 1/4)", "percent_of_zone": 25.0, "modes_as_cm-1_and_gruneisen_parameter": [[47, -1.2], [51, -0.9], [57, -0.3], [58, -0.3], [60, -0.7], [66, -0.3], [74, -0.1], [81, 0.0], [125, 1.0], [134, 1.0], [149, 1.0], [155, 1.0], [199, 1.39], [200, 1.51], [214, 1.41], [216, 1.4], [216, 1.39], [220, 1.46], [223, 1.43], [229, 1.73], [230, 1.38], [232, 1.54], [233, 1.41], [243, 1.55]]}, {"at": "q = (1/2, 1/2, 1/4)", "percent_of_zone": 12.5, "modes_as_cm-1_and_gruneisen_parameter": [[48, -1.2], [49, -1.1], [52, -1.1], [52, -1.1], [60, -0.4], [64, -0.3], [64, -0.3], [68, -0.2], [137, 0.8], [151, 0.9], [151, 0.9], [153, 0.9], [206, 1.42], [210, 1.53], [210, 1.44], [210, 1.44], [213, 1.37], [219, 1.42], [226, 1.36], [227, 1.53], [227, 1.53], [232, 1.55], [232, 1.55], [241, 1.58]]}]}, "ground_state": {"method": "r²SCAN+rVV10", "program": "dft", "energy_above_hull_meV_per_atom": 15, "magnetic_order": "none"}, "notes_on_the_results": {"notes": ["As a check, a set that samples the zone more coarsely (2 special wavevectors, in supercells of up to 32 atoms) gives a mean coefficient of 5.6 × 10⁻⁶/K and a mean Grüneisen parameter of 0.71. Both sets were chosen by the learned potentials PET-OMAD and PET-MAD, which give 5.2 and 5.9 × 10⁻⁶/K for the mean coefficient, on structures that the potentials relaxed and DFT didn't.", "In the coarser set of wavevectors, the Grüneisen parameters of the groups of modes differ by up to 0.01, and their mean frequencies by up to 1%.", "Modes with a negative Grüneisen parameter cancel 20% of what the rest adds to the mean coefficient. In the coarser set that share is 20%.", "In DFT the crystal has no imaginary mode at the wavevectors that were calculated for these numbers, near the volume that zero-point motion gives it. The electrons are smeared by 0.25 eV, which can hide an instability that comes from states near the Fermi level. The crystal is stable throughout the zone in the learned potentials PET-OMAD, PET-MAD and PET-OMat, on structures that the potentials relaxed and DFT didn't.", "A separate calculation of its harmonic spectrum, by frozen waves, found no imaginary mode at its own wavevectors.", "The remaining notes are on the crystal's structure and ground state.", "In r²SCAN+rVV10, a gap as narrow as this crystal's is often half the real one, or less."]}, "run_times": {"this_property": ["The learned potential PET-OMAD, relaxation, and quasi-harmonic phonons in supercells (8-atom unit cell): 50 s on 4 vCPUs (AMD EPYC).", "The learned potential PET-MAD, relaxation, and quasi-harmonic phonons in supercells (8-atom unit cell): 86 s on 4 vCPUs (AMD EPYC).", "The learned potential PET-OMat, relaxation, and quasi-harmonic phonons in supercells (8-atom unit cell): 85 s on 4 vCPUs (AMD EPYC).", "r²SCAN+rVV10 single point, 8 runs (8 atoms, 500 k-points): 22 to 27 s each on 4 vCPUs (AMD EPYC), summing to 3.2 min.", "r²SCAN+rVV10 single point, 58 runs (32 atoms): from 36 s (32 k-points) to 2.2 min (48 k-points) on 16 vCPUs (AMD EPYC), summing to 71 min.", "Together these used 19 vCPU-hours."]}}